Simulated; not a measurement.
{"formula": "La3BeCrS7", "space_group": "P6_3", "property": "magnetic ordering temperature, exchange couplings and magnons", "method": {"name": "r²SCAN linear response, with a classical Monte Carlo", "program": "The DFT code and UppASD 6.0.2"}, "notes": ["These values belong to the calculated collinear order, which may well not be the real one, and another order would have others.", "The spins are turned slightly, with all the electrons free to relax, and the energy is mapped on E = −Σ J e·e over pairs of unit vectors, so a positive J favours parallel spins.", "The Curie–Weiss temperature is much rougher than an ordering temperature, and can have the wrong sign where couplings compete.", "A coupling's neighbours are the number of such pairs that an atom of its first site has, on average.", "With the same couplings, quantum spins S would have mean-field and Curie–Weiss temperatures (S + 1)/S times as large as these classical ones.", "The remaining notes are on the crystal's structure and ground state.", "r²SCAN can choose the wrong magnetic order, or give one to a crystal that really has none."], "caution": "Some of these results are doubtful; see the notes after them.", "structure": {"cell": {"a": 10.161, "c": 6.004}, "sites": [["La", "6c", 0.1422, 0.3907, 0], ["Be", "2b", "1/3", "2/3", 0.4135], ["Cr", "2a", 0, 0, 0.3019], ["S", "2b", "1/3", "2/3", 0.7632], ["S", "6c", 0.0794, 0.2153, 0.5557], ["S", "6c", 0.1117, 0.5914, 0.2857]], "relaxed_in": "r²SCAN", "starting_structure": "a calculated one from the Materials Project"}, "values": {"neel_temperature_K": null, "mean_field_temperature_K": 176, "curie_weiss_temperature_K": -135, "model_keeps_the_order": true, "magnon_bandwidth_meV": 35, "fastest_magnon_speed_km_per_s": 16, "mean_spins_with_what_they_induce_μB": {"Cr": 2.87}, "chief_couplings": [{"pair": "Cr–Cr", "distance_Å": 3.0, "neighbours": 2, "spins": "opposed", "J_meV": -20.2}, {"pair": "Cr–Cr", "distance_Å": 6.0, "neighbours": 2, "spins": "parallel", "J_meV": 2.6}, {"pair": "Cr–Cr", "distance_Å": 9.01, "neighbours": 2, "spins": "opposed", "J_meV": 0.06}]}, "ground_state": {"method": "r²SCAN", "program": "dft", "energy_above_hull_meV_per_atom": 25, "magnetic_order": "antiferromagnetic"}, "notes_on_the_results": {"notes": ["In this calculation it is an insulator.", "All of one atom's couplings add up to: Cr +45.3 meV. In such a sum each counts as positive where it favours this order. The model fades them out between 7 and 14 Å, and each sum is of the faded ones, though the chief couplings are given whole. In the model, parallel spins lie 40 meV per spin above this order, with the structure held.", "This order isn't quite stable in the model, but cooling it in UppASD finds nothing that is lower by a thousandth of its energy.", "In a classical Monte Carlo (UppASD) it orders at 2.0 K, against 176 K in mean field. Its couplings of over a twentieth of the strongest join the spins only into chains. The Monte Carlo's figure then rests on what little holds the order together, and on the shape of the sample that was simulated, so it isn't given as a value. Whether and where the real crystal orders would also depend on quantum fluctuations and on the anisotropy, which is left out.", "The magnons are from linear spin-wave theory without anisotropy. The long waves' speed in the slowest direction couldn't be settled.", "The response is on a k-mesh of 45 points, with a smearing of 0.05 eV.", "For Cr, Mn, Fe and Ni, r²SCAN's couplings are usually too strong (judging by Alaei et al., arXiv:2504.15764). Classical spins order too low, which partly hides that in the temperature.", "The remaining notes are on the crystal's structure and ground state.", "Without a U, the gap in r²SCAN of a compound with moments on an open d shell can be several times too narrow."]}, "run_times": {"this_property": ["r²SCAN single point (24 atoms, 45 k-points, spin-polarised, light settings): 14 s on 16 vCPUs (AMD EPYC).", "r²SCAN single point with exchange couplings (24 atoms, 45 k-points, spin-polarised): 8.7 min on 16 vCPUs (Intel Xeon).", "UppASD, classical Heisenberg Monte Carlo temperature scan with the model's ground state and spin waves (2 spins and 50 couplings per cell, supercells of some thousands of spins): 4.4 min on 2 vCPUs (AMD EPYC).", "Together these used 2.5 vCPU-hours."]}}